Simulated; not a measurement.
{"formula": "BaTi2O5", "space_group": "C2/m", "property": "a calculation that gave no result", "of": {"calculation": "a search for hops corrected by DFT", "settings": {"ion": "O", "by": "vacancy", "directions": 1}}, "method": {"name": "a search for hops corrected by DFT, for the crystal as relaxed in r²SCAN", "program": "UPET 0.3.1, and the DFT code"}, "notes": ["The remaining notes are on the crystal's structure and ground state.", "A measured crystal that otherwise matches it is reported with a distortion to a lower symmetry, which the calculated one lacks.", "A real form can lie above another if it is made at high pressure or temperature. DFT can also misrank two forms, as r²SCAN puts rutile above anatase, and hcp Co above bcc.", "The gap in r²SCAN is typically 20 to 30% too narrow, by our tests."], "caution": "The crystal's structure or ground state is in some doubt; see the notes after the results.", "structure": {"cell": {"a": 16.938, "b": 3.885, "c": 9.525, "beta": 103.04}, "sites": [["Ba", "2a", 0, 0, 0], ["Ba", "4i", 0.1311, 0, 0.4843], ["Ti", "4i", 0.2945, 0, 0.1267], ["Ti", "4i", 0.3331, 0, 0.8031], ["Ti", "4i", 0.4617, 0, 0.2907], ["O", "2d", 0, 0.5, 0.5], ["O", "4i", 0.0344, 0, 0.7085], ["O", "4i", 0.1756, 0, 0.1619], ["O", "4i", 0.2353, 0, 0.8996], ["O", "4i", 0.2887, 0, 0.6221], ["O", "4i", 0.3479, 0, 0.3133], ["O", "4i", 0.3923, 0, 0.0747], ["O", "4i", 0.4417, 0, 0.7882]], "relaxed_in": "r²SCAN", "starting_structure": "a calculated one from the Materials Project"}, "ground_state": {"method": "r²SCAN", "program": "dft", "energy_above_hull_meV_per_atom": 8, "magnetic_order": "none"}, "notes_on_the_results": {"notes": ["No barrier is given for O by vacancies, since DFT didn't settle the vacancy in 10 steps from the learned potential's structure. The search ran in the learned potential PET-MAD, in a supercell of 72 atoms that repeats every 9.5 Å, with the crystal's lattice held. The vacancy is made by removing O²⁻, against a uniform background charge. In PET-MAD the perfect supercell is slightly unstable: relaxed from small random shifts, its atoms end up to 0.11 Å from their sites, and its energy falls by 2.0 meV per atom, or 0.14 eV in all. The hops are those of the distorted supercell, with one of each kind standing for the rest. As the potential relaxes it in this supercell, without DFT, the vacancy is lowest at O5. It is 0.15 eV higher at O2, 0.54 eV higher at O1, 0.82 eV higher at O7 and 1.09 eV higher at O6. In r²SCAN, O5 is the lowest, and O2 is 0.19 eV higher, O8 is 0.44 eV higher, O1 is 0.63 eV higher and O7 is 0.81 eV higher. As DFT relaxed O8, an atom moved 1.7 Å, so its energy may be another form's. Energies are counted from the vacancy's lowest form, and the potential's values, in the same supercell, are in brackets. Those values and all of the potential's other figures below come from structures that the potential relaxed and DFT didn't. The vacancy's hop calculated in r²SCAN is one from O2 to O1, of 2.74 Å, with its saddle at 0.70 eV (0.68). DFT's steps broke off before they had settled the form that is 0.44 eV higher, so that energy is only the last step's, and is no result. The potential's own energies, on structures that it relaxed and DFT didn't, give 0.68 eV in this supercell. Taken as they stand, DFT's give a path along b at 0.70 eV. That figure comes from a run that broke down, so it is no result. The potential's own figures are also in doubt, since the top of a hop that may decide the barrier changes from 0.68 to 0.52 eV between supercells of 72 and 288 atoms. Within one search, any second potential only recalculates the energies, with no atom moved, and its figures aren't given here.", "The remaining notes are on the crystal's structure and ground state.", "Another structure of this formula, one from the Materials Project in space group Pnma, lies 6 meV per atom below the crystal."]}, "run_times": {"this_calculation": ["The learned potential PET-MAD, relaxations and nudged elastic bands for a vacancy's hops, then single points of the smaller cell in PET-OMat (71 atoms, at least 9 paths, minima and saddles relaxed again with 287 atoms): 15 min on 16 vCPUs (AMD EPYC).", "The learned potential PET-MAD, finite-difference Hessian to precondition DFT's steps, 6 runs (71 atoms): 48 to 53 s each on 4 vCPUs (Intel Xeon), summing to 5.1 min.", "r²SCAN single point, 22 runs (71 atoms, 1 k-point, charged cell): 12 to 25 s each on 4 vCPUs (AMD EPYC), summing to 7.0 min.", "Together these used 4.8 vCPU-hours."]}}